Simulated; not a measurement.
{"formula": "C38H30CuN4O4", "space_group": "P-1", "property": "orbital make-up of the electronic states", "method": {"name": "r²SCAN+rVV10, with Löwdin's projections of the states", "program": "our DFT code", "known_error": "In our tests on 61 crystals, our DFT code and VASP agreed within 0.05 eV on a centre and 1 point on a share nine times in ten, but another choice of orbitals often changes a share by 10 to 60% of itself, and typically moves a centre by 0.1 eV, or by 0.3 for an early metal's d and 0.7 for a metal's p."}, "notes": ["Our DFT code projects the states on free atoms' orbitals, made orthogonal by Löwdin's method, and our own script averages over energy, so counts and shares are approximate.", "A shell's centre is the mean energy of the middle 80% of its filled states, over all its element's atoms, and its marks are the means around their 10% and 90% points. Its count includes its share of the bonds, so a formally empty shell has one too.", "Energies are from the valence-band top, and states are counted down to −12 eV. A shell may have gaps between its marks, so its centre is a mean and needn't be a level. Weight in a distant band can pull a mark far out, and the centre too.", "The shares of the highest filled and the lowest empty state are means over any states that are degenerate with them. Those within 0.3 eV can differ, since a flatter band nearby can outweigh that state.", "The rest of the states lies in shells that aren't named, such as most elements' outer s, or in no orbital, as between the atoms. Most metals' empty p shells aren't projected on, so their neighbours' counts and shares take in part of that weight.", "The remaining notes are on the crystal's structure and ground state.", "r²SCAN binds monovalent Cu in oxides too weakly against divalent Cu and the metal, by about 0.1 eV for each Cu atom in our test against measurement. So it makes Cu₂O unstable against CuO and Cu, though the real one is stable.", "Without a U, the gap in r²SCAN+rVV10 of a compound with moments on an open d shell can be several times too narrow.", "r²SCAN+rVV10 can choose the wrong magnetic order, or give one to a crystal that really has none."], "caution": "Some of these results are doubtful; see the notes after them.", "values": {"filled_shells": {"N 2p": {"electrons_per_atom": 3.4, "centre_eV": -4.86, "lower_mark_eV": -9.0, "upper_mark_eV": -1.1}, "H 1s": {"electrons_per_atom": 0.7, "centre_eV": -6.28, "lower_mark_eV": -10.2, "upper_mark_eV": -3.7}, "Cu 3d": {"electrons_per_atom": 9.3, "centre_eV": -2.56, "lower_mark_eV": -4.9, "upper_mark_eV": -1.2}, "C 2p": {"electrons_per_atom": 2.8, "centre_eV": -5.38, "lower_mark_eV": -9.8, "upper_mark_eV": -1.6}, "O 2p": {"electrons_per_atom": 4.6, "centre_eV": -4.89, "lower_mark_eV": -8.8, "upper_mark_eV": -1.2}}, "shares_within_0.3_eV_of_the_valence_band_top_percent": {"C 2p": 40, "O 2p": 21, "Cu 3d": 17, "N 2p": 15, "H 1s": 2, "the rest": 5}, "shares_within_0.3_eV_of_the_conduction_band_bottom_percent": {"Cu 3d": 50, "O 2p": 15, "C 2p": 13, "N 2p": 13, "H 1s": 2, "the rest": 8}, "shares_of_the_highest_filled_state_percent": {"O 2p": 24, "C 2p": 23, "Cu 3d": 23, "N 2p": 19, "H 1s": 3, "the rest": 8}, "shares_of_the_lowest_empty_state_percent": {"Cu 3d": 48, "O 2p": 15, "C 2p": 15, "N 2p": 12, "H 1s": 2, "the rest": 8}, "other_spins_edge_below_the_valence_band_top_eV": 0.21, "other_spins_edge_above_the_conduction_band_bottom_eV": 0.37, "top_and_bottom_have_opposite_spins": true}, "structure": {"cell": {"a": 8.482, "b": 8.332, "c": 10.904, "alpha": 94.91, "beta": 68.8, "gamma": 83.28}, "sites": [["N", "2i", 0.1325, 0.0924, 0.0969], ["N", "2i", 0.3209, 0.7529, 0.8654], ["H", "2i", -0.0177, 0.6177, 0.6196], ["H", "2i", -0.0179, 0.3997, 0.1481], ["H", "2i", 0.1061, 0.6304, 0.0428], ["H", "2i", 0.1987, 0.3715, 0.5061], ["H", "2i", 0.2505, 0.0843, 0.2293], ["H", "2i", 0.2749, 0.2762, 0.6895], ["H", "2i", 0.2371, 0.6896, 0.6604], ["H", "2i", 0.3105, 0.4673, 0.2082], ["H", "2i", 0.3544, 0.963, 0.3335], ["H", "2i", 0.3054, 0.9555, 0.8038], ["H", "2i", 0.3599, 0.3098, 0.2943], ["H", "2i", 0.3896, 0.5123, 0.3335], ["H", "2i", 0.4197, 0.8625, 0.5148], ["H", "2i", 0.4171, 0.6876, 0.1671], ["H", "2i", 0.4594, 0.0847, 0.9391], ["Cu", "1a", 0, 0, 0], ["C", "2i", 0.023, 0.7489, 0.4524], ["C", "2i", 0.0667, 0.14, 0.7557], ["C", "2i", 0.0649, 0.6926, 0.5568], ["C", "2i", 0.0779, 0.9084, 0.2641], ["C", "2i", 0.1223, 0.2941, 0.5703], ["C", "2i", 0.1144, 0.3821, 0.0794], ["C", "2i", 0.126, 0.8501, 0.3688], ["C", "2i", 0.165, 0.2426, 0.6707], ["C", "2i", 0.1606, 0.0309, 0.1941], ["C", "2i", 0.1836, 0.511, 0.0194], ["C", "2i", 0.2062, 0.7317, 0.5792], ["C", "2i", 0.2123, 0.227, 0.0486], ["C", "2i", 0.2701, 0.8881, 0.3946], ["C", "2i", 0.3088, 0.8304, 0.497], ["C", "2i", 0.3512, 0.4877, 0.9247], ["C", "2i", 0.383, 0.2049, 0.9628], ["C", "2i", 0.399, 0.4191, 0.2528], ["C", "2i", 0.4215, 0.6169, 0.8472], ["C", "2i", 0.4509, 0.3338, 0.9014], ["O", "2i", 0.1202, 0.094, 0.847], ["O", "2i", 0.3997, 0.8645, 0.7846]], "relaxed_in": "r²SCAN+rVV10", "starting_structure": "a measured one from the Crystallography Open Database"}, "ground_state": {"method": "r²SCAN+rVV10", "program": "our DFT code", "energy_above_hull_meV_per_atom": 234, "magnetic_order": "ferromagnetic", "kind_of_order_is_decided_in_this_method": false}, "notes_on_the_results": {"notes": ["What a shell has below the lowest energy that is counted, as in the 2s bands of N, O and F, is left out, so its count can be short. That limit may run through a band here, so the marks and centres of H 1s may depend on it.", "The remaining notes are on the crystal's structure and ground state.", "Its volume ends 5% smaller than in the measured structure from which it began. The calculation leaves out thermal and zero-point expansion.", "The magnetic order is undecided, since the lowest states are too close to rank with confidence. The spins lie 8.3 Å or more apart and hardly couple, so they would be paramagnetic at all but the lowest temperatures."]}, "run_times": {"this_property": ["Our DFT code, r²SCAN+rVV10 single point with density of states (77 atoms, 36 k-points, 294-point k-mesh for the density of states, spin-polarised): 11 min on 16 vCPUs (Intel Xeon)."]}}